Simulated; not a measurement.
{"formula": "MgRh2IrO6", "space_group": "R3", "property": "phonon spectrum", "method": {"name": "harmonic phonons by finite displacements in r²SCAN", "program": "The DFT code for the forces and phonopy 4.13 for the dynamical matrices, with our own scripts for the force constants, their interpolation and the sums", "known_error": "In our tests of r²SCAN on magnetic insulators, mostly with a U, the highest optical frequency at Γ, without any longitudinal shift, was typically 1% from the measured one and at worst 35% (17 crystals), and the entropy, which lacks the spins' part, up to 22% too low (4). Those tests had phonopy's usual interpolation, and not this one, which hasn't been tested against measurement. It's least sure for the softest sound waves, which it can make too stiff or too soft, and so for the displacements, above all in layers, chains or molecules."}, "notes": ["The force constants are from frozen waves at 4 distinct wavevectors, on a superlattice that is at least 10 Å across.", "The LO–TO splitting is from Born charges and ε∞ found by perturbation theory with PBEsol+U, on the crystal as relaxed in PBEsol+U, with a U of 2.5 eV on Ir, so the longitudinal modes and the highest frequency are less sure than the rest.", "The sums over the modes are given whether or not the crystal survives to each temperature, and leave out anharmonicity, thermal expansion and the spins' part.", "An instability between the calculated wavevectors could be missed, as could a weak one to a uniform strain.", "The Debye temperature is that of a Debye spectrum with the same mean frequency, and can lie far from the usual one, which rests on the sound waves.", "Wavevectors q are in the reciprocal axes of the conventional cell.", "The values leave out spin–orbit coupling.", "The remaining notes are on the crystal's structure and ground state.", "The magnetic orders were compared without spin–orbit coupling, which is strong on Ir, and can change which is lowest.", "r²SCAN can choose the wrong magnetic order, or give one to a crystal that really has none."], "caution": "The crystal's structure or ground state is in some doubt; see the notes after the results.", "structure": {"cell": {"a": 5.166, "c": 13.683}, "sites": [["Mg", "3a", 0, 0, 0], ["Rh", "3a", 0, 0, 0.2], ["Rh", "3a", 0, 0, 0.7048], ["Ir", "3a", 0, 0, 0.511], ["O", "9b", 0.0069, 0.3135, 0.1061], ["O", "9b", 0.0289, 0.6674, 0.2701]], "relaxed_in": "r²SCAN", "starting_structure": "a calculated one from the Alexandria database"}, "values": {"has_imaginary_modes": false, "highest_frequency_cm-1": 654, "optical_frequencies_at_gamma_cm-1": [197, 221, 221, 235, 263, 263, 315, 315, 333, 360, 360, 374, 413, 413, 462, 524, 538, 538, 549, 563, 563, 579, 601, 601, 621, 621, 654], "frequencies_at_zone_boundary_cm-1": {"q = (0, 1/2, 1)": [110, 130, 156, 171, 173, 182, 210, 216, 237, 309, 329, 342, 366, 385, 389, 418, 423, 438, 532, 538, 541, 552, 555, 575, 588, 594, 606, 625, 633, 638], "q = (1/2, 0, 1/2)": [111, 121, 148, 166, 184, 200, 217, 230, 252, 313, 319, 331, 367, 377, 389, 427, 438, 443, 502, 524, 540, 563, 571, 580, 583, 585, 605, 631, 633, 639], "q = (0, 0, 3/2)": [112, 112, 152, 177, 177, 195, 211, 253, 253, 298, 327, 327, 376, 376, 395, 427, 427, 434, 524, 526, 526, 567, 567, 585, 592, 592, 608, 618, 618, 638]}, "dispersion_cm-1": {"(ζ, 0, 0)": {"ζ = 0": [0, 0, 0, 197, 221, 222, 235, 263, 263, 315, 319, 333, 360, 364, 374, 413, 416, 462, 524, 538, 538, 549, 563, 568, 579, 601, 611, 621, 630, 654], "ζ = 3/4*": [92, 107, 143, 177, 193, 199, 217, 238, 242, 312, 325, 332, 372, 377, 393, 418, 431, 442, 520, 527, 542, 557, 564, 579, 584, 594, 605, 619, 627, 642], "ζ = 3/2": [110, 130, 156, 171, 173, 182, 210, 216, 237, 309, 329, 342, 366, 385, 389, 418, 423, 438, 532, 538, 541, 552, 555, 575, 588, 594, 606, 625, 633, 638]}, "(ζ, ζ, 0)": {"ζ = 0": [0, 0, 0, 197, 221, 222, 235, 263, 263, 315, 319, 333, 360, 364, 374, 413, 416, 462, 524, 538, 538, 549, 563, 568, 579, 601, 611, 621, 630, 654], "ζ = 1/3*": [122, 132, 148, 160, 181, 200, 207, 217, 247, 318, 326, 328, 375, 378, 386, 424, 432, 440, 512, 534, 545, 555, 565, 574, 587, 591, 604, 621, 634, 641], "ζ = 1/2": [110, 130, 156, 171, 173, 182, 210, 216, 237, 309, 329, 342, 366, 385, 389, 418, 423, 438, 532, 538, 541, 552, 555, 575, 588, 594, 606, 625, 633, 638]}, "(0, 0, ζ)": {"ζ = 0": [0, 0, 0, 200, 221, 221, 243, 263, 263, 315, 315, 334, 360, 360, 374, 413, 413, 462, 534, 538, 538, 558, 563, 563, 579, 601, 601, 621, 621, 654], "ζ = 3/4*": [69, 73, 98, 198, 199, 208, 229, 251, 256, 319, 325, 328, 366, 368, 383, 417, 422, 450, 527, 532, 535, 565, 565, 577, 587, 591, 599, 618, 622, 649], "ζ = 3/2": [112, 112, 152, 177, 177, 195, 211, 253, 253, 298, 327, 327, 376, 376, 395, 427, 427, 434, 524, 526, 526, 567, 567, 585, 592, 592, 608, 618, 618, 638]}}, "density_of_states": {"bin_width_cm-1": 40, "percent_of_modes": [0, 1, 4, 5, 8, 8, 4, 3, 7, 10, 8, 2, 2, 11, 13, 12, 2]}, "mean_frequency_cm-1": 399, "mean_frequency_by_element_cm-1": {"Mg": 328, "Rh": 244, "Ir": 196, "O": 496}, "debye_temperature_of_the_mean_frequency_K": 765, "widest_gap_cm-1": 40, "branch_groups": [{"branches": 9, "range_cm-1": [0, 263], "kinetic_energy_percent": {"Rh": 52, "Ir": 29, "O": 14}}, {"branches": 3, "range_cm-1": [298, 342], "kinetic_energy_percent": {"Mg": 65, "O": 16, "Rh": 15}}, {"branches": 3, "range_cm-1": [360, 396], "kinetic_energy_percent": {"O": 80}}, {"branches": 3, "range_cm-1": [413, 462], "kinetic_energy_percent": {"O": 90}}, {"branches": 12, "range_cm-1": [502, 654], "kinetic_energy_percent": {"O": 93}}], "zero_point_energy_meV_per_atom": 74.2, "vibrational_free_energy_meV_per_atom": {"50 K": 74, "100 K": 73, "200 K": 67, "298 K": 54, "600 K": -20, "1000 K": -172}, "vibrational_entropy_J_per_K_mol_atoms": {"50 K": 0.6, "100 K": 2.9, "200 K": 9.4, "298 K": 15.7, "600 K": 30.3, "1000 K": 42.4}, "isochoric_heat_capacity_J_per_K_mol_atoms": {"50 K": 1.6, "100 K": 5.7, "200 K": 13.5, "298 K": 18.1, "600 K": 22.9, "1000 K": 24.2}, "isochoric_specific_heat_at_298_K_J_per_g_K": 0.349, "mean_on_site_force_constant_N_per_m": {"Mg": 167, "Rh": 446, "Ir": 610, "O": 247}, "rms_displacement_along_one_axis_at_298_K_Å": {"Mg": 0.068, "Rh": 0.05, "Ir": 0.048, "O": 0.065}, "rms_displacement_along_one_axis_at_0_K_Å": {"Mg": 0.048, "Rh": 0.029, "Ir": 0.024, "O": 0.049}, "rms_displacement_by_axis_at_298_K_Å": {"Mg": {"c": 0.07, "perpendicular to c": 0.068}, "Rh": {"c": 0.052, "perpendicular to c": 0.049}, "Ir": {"c": 0.05, "perpendicular to c": 0.046}, "O": {"c": 0.069, "perpendicular to c": 0.064}}}, "ground_state": {"method": "r²SCAN", "program": "dft", "energy_above_hull_meV_per_atom": 65, "magnetic_order": "antiferromagnetic"}, "notes_on_the_results": {"notes": ["For the interpolation, each force constant, apart from the dipoles' part, which is summed by Ewald's method, is shared among its pair's periodic images, with weights that fall as the seventh power of their distance, and the shares are then adjusted to meet Born and Huang's conditions of rotational invariance and zero stress. That leaves the modes at the superlattice's own wavevectors as they were calculated.", "The optical frequencies at Γ are without the shift of the longitudinal modes, which takes none above the highest.", "The zone's boundary is listed only where a wave doubles the cell. The softest mode there has 48% of its kinetic energy on Ir, 32% on Rh and 16% on O, and moves the atoms mostly along c.", "The forces are those of its calculated antiferromagnetic order at 0 K.", "The dispersion's lines are in the reciprocal axes of the conventional cell, and run from Γ up to the wave that doubles the primitive cell. A point with * is interpolated, which is least sure for the lowest branches, and can make a real mode imaginary, or an imaginary one real. At ζ = 0 the longitudinal modes have their shift for that direction.", "The remaining notes are on the crystal's structure and ground state.", "Without a U, the gap in r²SCAN of a compound with moments on an open d shell can be several times too narrow."]}, "run_times": {"this_property": ["r²SCAN single point, 93 runs (spin-polarised): from 19 s (20 atoms, 256 k-points) to 2.5 min (40 atoms, 128 k-points) on 16 vCPUs, summing to 95 min.", "PBEsol+U single point, 12 runs (20 atoms, spin-polarised): from 6 s to 36 s (both of those: 49 k-points) on 4 vCPUs, summing to 4.0 min.", "PBEsol+U single point, 2 runs (20 atoms, spin-polarised): 16 s (256 k-points) and 17 s (196 k-points) on 16 vCPUs.", "PBEsol+U search for the lowest filling of the orbitals, 2 runs (20 atoms, 16 k-points, spin-polarised, light settings): 6 to 8 s each on 4 vCPUs (Intel Xeon).", "PBEsol+U relaxation (20 atoms, 108 k-points, spin-polarised, 5 steps): 18 s on 16 vCPUs (AMD EPYC).", "PBEsol+U single point with band energies, 2 runs (20 atoms, 196 k-points, spin-polarised): 22 s (bands at 61 k-points) and 24 s (bands at 119 k-points) on 16 vCPUs (AMD EPYC).", "PBEsol+U DFPT permittivity and Born charges with their ground state (20 atoms, 196 k-points, further k-points of its own for the field's response, spin-polarised): 2.6 min on 16 vCPUs (AMD EPYC).", "phonopy, phonon spectrum and thermal properties from given force constants (10 atoms): 5 s on 4 vCPUs (Intel Xeon).", "phonopy, phonon spectrum and thermal properties from given force constants (10 atoms): 41 s on 1 vCPU (Intel Xeon).", "phonopy, phonon density of states from given force constants (10 atoms): 19 s on 1 vCPU (Intel Xeon).", "phonopy, phonon dispersion from given force constants (10 atoms): 1 s on 1 vCPU (Intel Xeon).", "Together these used 27 vCPU-hours."]}}